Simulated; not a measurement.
{"formula": "Ni3Pt4Al2", "space_group": "C2/m", "property": "orbital make-up of the electronic states", "method": {"name": "r²SCAN, with Löwdin's projections of the states", "program": "our DFT code", "known_error": "In our tests on 61 crystals, our DFT code and VASP agreed within 0.05 eV on a centre and 1 point on a share nine times in ten, but another choice of orbitals often changes a share by 10 to 60% of itself, and typically moves a centre by 0.1 eV, or by 0.3 for an early metal's d and 0.7 for a metal's p."}, "notes": ["Our DFT code projects the states on free atoms' orbitals, made orthogonal by Löwdin's method, and our own script averages over energy, so counts and shares are approximate.", "A shell's centre is the mean energy of the middle 80% of its filled states, over all its element's atoms, and its marks are the means around their 10% and 90% points. Its count includes its share of the bonds, so a formally empty shell has one too.", "Energies are from the Fermi level, and states are counted down to −12 eV, or −17 for Al 3p. A shell may have gaps between its marks, so its centre is a mean and needn't be a level. Weight in a distant band can pull a mark far out, and the centre too.", "Densities of states are of both spins, and are converged to about 5%, except beside narrow peaks and in dips. Those at the Fermi level are averaged over about 0.1 eV, so beside a steep edge they take in its tail.", "The rest of the states lies in shells that aren't named, such as most elements' outer s, or in no orbital, as between the atoms. Most metals' empty p shells aren't projected on, so their neighbours' counts and shares take in part of that weight.", "These states are calculated without spin–orbit coupling, which would split Pt 5d.", "The remaining notes are on the crystal's structure and ground state.", "r²SCAN can give a metal moments that are too large, or that the real one lacks, and can choose the wrong order."], "caution": "The crystal's structure or ground state is in some doubt; see the notes after the results.", "structure": {"cell": {"a": 8.071, "b": 3.86, "c": 7.916, "beta": 103.73}, "sites": [["Ni", "2a", 0, 0, 0], ["Ni", "4i", 0.3383, 0, 0.4587], ["Pt", "4i", 0.0095, 0, 0.3325], ["Pt", "4i", 0.336, 0, 0.1114], ["Al", "4i", 0.3269, 0, 0.7739]], "relaxed_in": "r²SCAN", "starting_structure": "a calculated one from the Alexandria database"}, "values": {"filled_shells": {"Ni 3d": {"electrons_per_atom": 8.8, "centre_eV": -1.86, "lower_mark_eV": -4.1, "upper_mark_eV": -0.6}, "Pt 5d": {"electrons_per_atom": 9.0, "centre_eV": -3.95, "lower_mark_eV": -6.2, "upper_mark_eV": -1.4}, "Al 3p": {"electrons_per_atom": 2.3, "centre_eV": -4.71, "lower_mark_eV": -7.8, "upper_mark_eV": -1.3}}, "states_at_the_fermi_level_per_eV_per_atom": 0.68, "mean_states_per_eV_per_atom_in_ranges_from_the_fermi_level": {"−1.5 to 0 eV": 1.25, "−0.3 to 0 eV": 0.64, "0 to 0.3 eV": 0.79, "0 to 1.5 eV": 0.43}, "shares_at_the_fermi_level_percent": {"Ni 3d": 54, "Pt 5d": 30, "Al 3p": 6, "the rest": 10}, "states_at_the_fermi_level_per_eV_per_atom_of_its_element": {"Ni 3d": 1.09, "Pt 5d": 0.45, "Al 3p": 0.19}}, "ground_state": {"method": "r²SCAN", "program": "our DFT code", "energy_above_hull_meV_per_atom": 64, "magnetic_order": "ferromagnetic", "kind_of_order_is_decided_in_this_method": false}, "notes_on_the_results": {"notes": ["Within 1.5 eV of the Fermi level the density of states, per eV and atom and averaged over about 0.1 eV, is highest (1.98) at −1.25 eV. Within 1.5 eV of the Fermi level it is lowest (0.24) at the upper end of that range.", "The remaining notes are on the crystal's structure and ground state.", "The magnetic order is undecided, since the lowest states are too close to rank with confidence."]}, "run_times": {"this_property": ["Our DFT code, r²SCAN single point with density of states (9 atoms, 500 k-points, 3,249-point k-mesh for the density of states, spin-polarised): 3.0 min on 16 vCPUs (Intel Xeon)."]}}